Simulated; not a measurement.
{"reaction": "[ZrH4]2 → 2 ZrH4", "what": "Splitting the dimer of zirconium tetrahydride, in the gas", "about": "Each species is calculated as one uncharged molecule in vacuum, in its lowest form found, whatever its form in a real solid, liquid or vapour. Molecules are chosen to fill series, and some have never been made.", "series": ["Splitting the dimer of MH4, in the gas", "Splitting the dimer of ZrZ4, in the gas"], "method": {"program": "The DFT code, in Gaussian basis sets, with all electrons and scalar relativity (X2C).", "structures": "Shapes, conformers and spins were searched with the learned potential OrbMol-v2. The lowest few of each spin were then relaxed in PBE0-D3(BJ), which also gave the harmonic vibrations. That used x2c-TZVPPall on C and H, and the energies' basis on other atoms.", "energies": "Single points on those structures, each with a search for lower electronic states, in x2c-TZVPPall (quadruple zeta from K on) with added diffuse functions, and with no counterpoise correction. Open shells are unrestricted, and so is a singlet where that lowers it. Each species has the spin that is lowest in ωB97M-V, which is the main method. ωB97M(2) is a double hybrid.", "CCSD(T)": "On restricted Hartree–Fock orbitals, in x2c-TZVPPall, plus MP2's change on going to x2c-QZVPPall with added diffuse functions. Hf to Hg instead have cc-pwCVTZ-PP and cc-pwCVQZ-PP, with core potentials. The valence is correlated, with any shells just under it, and the rest is frozen. It isn't extrapolated to a complete basis.", "thermal_terms": "An ideal gas at 1 bar, of rigid rotors with PBE0-D3(BJ)'s unscaled harmonic vibrations. The entropy of modes under about 100 cm⁻¹ is damped by Grimme's formula. Only one conformer counts, so entropies and free energies of floppy molecules are rough. All the methods share these terms, and the spin–orbit shift.", "charges_and_bond_orders": "Intrinsic charges and spin populations come from the DFT code's own form of intrinsic atomic orbitals, and bond orders are Wiberg–Mayer indices in similar orbitals.", "spin_orbit_coupling": "Its shift is that of self-consistent two-component PBE0, in a triple-zeta basis with spin–orbit core potentials on heavy atoms. A light degenerate radical has its first-order lowering instead, and a free F, Cl or Br atom has its hydride's shift plus that lowering (an atom's from the DFT code's built-in PBE atom)."}, "check_against_measurements": "This reaction counts as unchecked, as the check had too few cases like it. On 20 measured enthalpies of splitting dimers (halides of Li, Na, K, Al, Ga, In, Sn and Fe, and Al2Me6), ωB97M-V is off by a mean of 5 kJ/mol (3.1%), and passes the marks that were set beforehand.", "check_of_the_search": "Of 139 random reactions that were searched again, with 2.5 times the effort and other random starts, 0 of 263 species and 2 of 32 saddles came out over 4 kJ/mol lower. The largest fall in a barrier was 41 kJ/mol (13%). The reaction enthalpies moved by a mean of 0.1 kJ/mol (0.04%). That leaves out 1 whose repeat hadn't ended.", "products_less_reactants": {"enthalpy_at_298_K_kJ_per_mol": {"ωB97M-V": 169.6, "PBE0-D3(BJ)": 193.8, "r²SCAN-D4": 188.7, "ωB97M(2)": 183.8, "CCSD(T)": 185.6}, "agreement": "The 5 values agree on its sign. They span 24 kJ/mol, or 14% of ωB97M-V's.", "its_parts_kJ_per_mol": {"ωB97M-V electronic energy": 186.0, "spin–orbit shift": -0.1, "PBE0-D3(BJ) zero-point energy": -22.0, "heating to 298 K": 5.7}, "PBE0-D3(BJ)_entropy_at_298_K_J_per_mol_K": 131, "ωB97M-V_Gibbs_energy_at_1_bar_kJ_per_mol": {"298 K": 130, "500 K": 104, "700 K": 77}, "D3(BJ)_dispersion's_part_of_PBE0's_value_kJ_per_mol": 9.5}, "ceilings_on_the_rate": {"method": "A rough ceiling, as no path was searched: the equilibrium constant, times the rate at which the two products would rejoin if every collision of hard spheres 5 Å across did so, and at most kT/h. A barrier to rejoining, a change of spin or the need to line up makes the real rate lower, perhaps by powers of ten. It's the forward rate alone, in the high-pressure limit, so a small molecule at a reactor's pressure can be far slower, and a surface far faster. The rates aren't checked against measurements, and an error of 10 kJ/mol changes one 8-fold at 300 °C. The methods share their entropies, whose error can be tenfold too, and isn't in the spread.", "200 °C": {"log10_of_the_rate_per_s": {"ωB97M-V": -2.4, "PBE0-D3(BJ)": -5.1, "r²SCAN-D4": -4.5, "ωB97M(2)": -4.0, "CCSD(T)": -4.1}, "spread_across_methods_in_powers_of_ten": 2.7, "in_ωB97M-V": {"set_by": "the products' parting", "ΔH_kJ_per_mol": 170, "log10_of_the_prefactor_of_exp(−ΔH/RT)_per_s": 16.4}}, "300 °C": {"log10_of_the_rate_per_s": {"ωB97M-V": 0.9, "PBE0-D3(BJ)": -1.4, "r²SCAN-D4": -0.9, "ωB97M(2)": -0.4, "CCSD(T)": -0.6}, "spread_across_methods_in_powers_of_ten": 2.2, "in_ωB97M-V": {"set_by": "the products' parting", "ΔH_kJ_per_mol": 170, "log10_of_the_prefactor_of_exp(−ΔH/RT)_per_s": 16.3}}, "400 °C": {"log10_of_the_rate_per_s": {"ωB97M-V": 3.1, "PBE0-D3(BJ)": 1.2, "r²SCAN-D4": 1.6, "ωB97M(2)": 2.0, "CCSD(T)": 1.9}, "spread_across_methods_in_powers_of_ten": 1.9, "in_ωB97M-V": {"set_by": "the products' parting", "ΔH_kJ_per_mol": 169, "log10_of_the_prefactor_of_exp(−ΔH/RT)_per_s": 16.2}}}, "species": [{"species": "[ZrH4]2", "name": "zirconium tetrahydride dimer", "formula": "H8Zr2", "spin": "singlet", "starts_relaxed": {"by the learned potential": 56, "by DFT, until clearly higher": 2}, "in_PBE0-D3(BJ)": {"bonds_to_the_centre": [{"ligand": "H", "count": 2, "binds": "bridging", "distances_Å": {"Zr–H": [1.884, 2.013]}, "sum_of_those_bonds'_orders": 0.9, "ligand's_intrinsic_charge_e": -0.18}, {"ligand": "H", "count": 3, "distances_Å": {"Zr–H": 1.855}, "bond_order": 0.87, "relaxed_force_constant_N_per_m": 155, "ligand's_intrinsic_charge_e": -0.31}, {"ligand": "H", "count": 1, "binds": "bridging", "distances_Å": {"Zr–H": [1.913, 2.039]}, "sum_of_those_bonds'_orders": 0.89, "ligand's_intrinsic_charge_e": -0.26}, {"ligand": "H", "count": 2, "distances_Å": {"Zr–H": 1.837}, "bond_order": 0.88, "relaxed_force_constant_N_per_m": 161, "ligand's_intrinsic_charge_e": -0.28}], "angles_degrees": {"H–Zr–H": [61, 64, 70, 72, 110, 111, 122, 123]}, "distance_between_the_centres_Å": 3.055, "bond_order_between_the_centres": 0.49, "centre's_charge_e": {"intrinsic": 1.06, "Bader": 2.12}, "dipole_moment_D": 5.37, "highest_filled_level_eV": -7.63, "orbital_gap_eV": 4.44, "zero_point_energy_kJ_per_mol": 136.7, "entropy_at_298_K_J_per_mol_K": 333, "strongest_harmonic_infrared_bands_[cm⁻¹,km/mol]": [[603, 303], [1573, 1496], [1622, 495], [1634, 402], [1673, 498]], "atoms_Å": "Zr 0.000 0.000 0.000; H -0.613 0.986 -1.644; H 1.791 -0.127 0.466; H -0.712 1.625 0.539; H -0.844 -1.143 -1.463; Zr -0.251 -0.230 -3.036; H 1.070 -0.192 -1.694; H -1.105 1.263 -3.682; H 1.417 -0.502 -3.756; H -0.959 -1.400 0.760"}}, {"species": "ZrH4", "name": "zirconium tetrahydride", "formula": "H4Zr", "spin": "singlet", "starts_relaxed": {"by the learned potential": 16, "by DFT, until clearly higher": 3}, "in_PBE0-D3(BJ)": {"bonds_to_the_centre": [{"ligand": "H", "count": 4, "distances_Å": {"Zr–H": 1.843}, "bond_order": 0.91, "relaxed_force_constant_N_per_m": 167, "ligand's_intrinsic_charge_e": -0.32}], "angles_degrees": {"H–Zr–H": [109, 110]}, "centre's_charge_e": {"intrinsic": 1.27, "Bader": 2.18}, "dipole_moment_D": 0.0, "highest_filled_level_eV": -8.51, "orbital_gap_eV": 6.09, "zero_point_energy_kJ_per_mol": 57.4, "entropy_at_298_K_J_per_mol_K": 232, "strongest_harmonic_infrared_bands_[cm⁻¹,km/mol]": [[531, 657], [1674, 1699]], "atoms_Å": "Zr 0.000 0.000 0.000; H 1.346 -1.007 -0.757; H 0.553 1.752 0.150; H -0.395 -0.665 1.673; H -1.502 -0.082 -1.065"}}], "notes_on_the_results": {"remarks": ["The dimer is bridged by 3 H."]}, "run_times": ["search over shapes, conformers and spins, with the learned potential OrbMol-v2, 2 runs (5 to 10 atoms): 15 to 74 s each on 4 vCPUs (AMD EPYC).", "PBE0-D3(BJ) relaxations and vibrations, in the DFT code, 2 runs (5 to 10 atoms): 95 to 383 s each on 4 vCPUs (AMD EPYC).", "single points in four functionals, with PBE0's charges and bond orders, in the DFT code, 2 runs (5 to 10 atoms): 39 to 157 s each on 4 vCPUs (AMD EPYC).", "PBE0 single points without and with spin–orbit coupling, in the DFT code, 2 runs (5 to 10 atoms): 7 to 8 s each on 4 vCPUs (AMD EPYC).", "CCSD(T) in a triple-zeta basis, and MP2 in a quadruple-zeta one, in the DFT code (10 atoms): 29 s on 16 vCPUs (AMD EPYC).", "CCSD(T) in a triple-zeta basis, and MP2 in a quadruple-zeta one, in the DFT code (5 atoms): 13 s on 4 vCPUs (AMD EPYC)."]}